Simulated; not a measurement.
{"formula": "Ca3Sn2", "space_group": "P4/mbm", "property": "magnetic ground state among collinear orders", "method": {"name": "r²SCAN", "program": "dft", "known_error": "On metals with no moment on V to Ni or in an f shell in our tests, it told rightly whether a magnet has a net moment or is an antiferromagnet in 4 of 7, gave moments to 7 of 18 that have no magnetic order, and made weak magnets' moments several times too large. Its competing phases and elements may have used any of our builds. Put on one zero, their energies agreed within 0.13 meV per atom in nine of ten, but about one magnetic run in fifty ended in another state."}, "notes": ["The moments are spins alone, and a site's is that within a sphere whose radius is about 0.4 of its atom's shortest bond.", "A label such as Ca1 counts that element's sites, in the structure's order.", "The values with spin–orbit coupling rest on a further run, with no atom moved and the spins started along c. All the others leave it out.", "The polarisation is averaged over about 0.1 eV."], "caution": "Some of these results are doubtful; see the notes after them.", "structure": {"cell": {"a": 8.282, "c": 4.592}, "sites": [["Ca", "2a", 0, 0, 0], ["Ca", "4h", 0.1698, 0.6698, 0.5], ["Sn", "4g", 0.3757, 0.8757, 0]], "relaxed_in": "r²SCAN", "starting_structure": "a calculated one from the Alexandria database"}, "values": {"magnetic_order": "ferromagnetic", "kind_of_order_is_decided_in_this_method": false, "net_moment_μB_per_formula_unit": 0.51, "magnetisation_T": 0.038, "site_moments_μB": {"Ca1": 0.07, "Ca2": 0.04}, "spin_polarisation_at_fermi_level_percent": 60, "with_spin_orbit": {"net_spin_moment_μB_per_formula_unit": 0.48}, "without_it_on_the_same_k_points": {"net_spin_moment_μB_per_formula_unit": 0.46}, "list_of_orders": [{"order": "parallel spins", "energy_meV_per_magnetic_atom": 0}, {"order": "no moments", "energy_meV_per_magnetic_atom": 21}]}, "ground_state": {"method": "r²SCAN", "program": "dft", "energy_above_hull_meV_per_atom": 59}, "notes_on_the_results": {"notes": ["A rougher run with slight opposed spins ended close enough in energy to parallel spins that those may not be the lowest, so the kind of order isn't decided.", "By their coarse meshes of k-points, the list's energies can be several meV off.", "Another structure of this formula, one built by analogy with a form of Ba₃Sn₂, in space group P4_32_12, lies 29 meV per atom below the crystal.", "DFT often gives a metal weak moments that the real one lacks, so this one's may not be real.", "This is the lowest state found from seven collinear starts. The list's distances and energies, per Ca, are from rougher runs with fewer k-points, on the structure relaxed from parallel spins. With the two compared states relaxed and with the full k-points, the best other state lies 21 meV per Ca higher. One rougher run, whose opposed spins are slight within the atomic spheres, ended 4.2 meV per Ca above parallel spins, and isn't counted among the other states. So parallel spins may lead by less or not at all."]}}